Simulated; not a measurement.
{"formula": "Sr2GaMoO6", "space_group": "P2_1/c", "property": "relaxed structure and formation energy", "method": {"name": "r²SCAN+U (U = 2.7 eV on Mo)", "program": "dft", "known_error": "On oxides and halides with a U in our tests, it missed measured formation enthalpies by 0.03 eV per atom and volumes by 1% on average. Its competing phases and elements may have used any of our builds. Put on one zero, their energies agreed within 0.13 meV per atom in nine of ten, but about one magnetic run in fifty ended in another state."}, "notes": ["The hull is built from a list of measured and predicted phases of these elements, in the same method. Most of those were relaxed by a learned potential and then loosely by DFT, which in a few left the potential's cell as it was.", "The energies of the metals with a U, and of O₂, F₂ and Cl₂, each have a shift that is fitted to measured formation enthalpies.", "A label such as O1 counts that element's sites, in the structure's order.", "The crystal's structure is within 0.1 Å of space group C2/m.", "Our list of phases has no other structure of this formula, so none was compared.", "The gap in r²SCAN+U may be too narrow, but a U on Mo or W can also open a gap in a crystal that is really a metal.", "r²SCAN+U can choose the wrong magnetic order, or give one to a crystal that really has none.", "A U can give moments to a compound with one d electron that really has none, as it does the metal SrVO₃, and VO₂, whose ions really pair."], "caution": "Some of these results are doubtful; see the notes after them.", "values": {"formation_energy_eV_per_atom": -2.656, "energy_above_hull_meV_per_atom": 15, "band_gap_eV": 1.0, "density_g_per_cm3": 5.99, "volume_Å3_per_atom": 12.11, "magnetic_order": "ferromagnetic", "kind_of_order_is_decided_in_this_method": true, "net_moment_μB_per_formula_unit": 1.0, "dimensions_of_bonding": 3, "is_polar": false, "nearest_neighbours_Å": {"Mo–O": 1.91, "Ga–O": 1.94, "Sr–O": 2.56}, "neighbours": {"Sr": "12 O at 2.56 to 3.00 Å [SrO₁₂ cuboctahedron]", "Ga": "6 O (2 at 1.94, 2 at 1.96 and 2 at 2.03 Å) [GaO₆ octahedron]", "Mo": "6 O (2 at 1.91, 2 at 1.99 and 2 at 2.00 Å) [MoO₆ octahedron]", "O1": "1 Ga at 1.94 Å, 1 Mo at 1.99 Å (Ga–O–Mo 170°) and 4 Sr at 2.65 to 2.92 Å", "O2": "1 Mo at 1.91 Å, 1 Ga at 2.03 Å (Mo–O–Ga 171°) and 4 Sr at 2.67 to 2.89 Å", "O3": "1 Ga at 1.96 Å, 1 Mo at 2.00 Å (Ga–O–Mo 167°) and 4 Sr at 2.56 to 3.00 Å"}, "shortest_distances_of_other_pairs_Å": {"Sr–Ga": 3.39, "Sr–Mo": 3.39, "Sr–Sr": 3.92, "Ga–Mo": 3.92}, "lowest_mixture_of_other_formulas": [{"formula": "Sr3Ga4O9", "space_group": "P-1", "share_of_atoms": 0.4, "formation_energy_eV_per_atom": -2.631, "structure_is_from": "the Materials Project"}, {"formula": "Sr4Mo3O10", "space_group": "Pbca", "share_of_atoms": 0.283, "formation_energy_eV_per_atom": -2.695, "structure_is_by_analogy": true}, {"formula": "SrMoO4", "space_group": "I4_1/a", "share_of_atoms": 0.275, "formation_energy_eV_per_atom": -2.678, "structure_is_from": "the Materials Project"}, {"formula": "Sr3MoO6", "space_group": "P1", "share_of_atoms": 0.042, "formation_energy_eV_per_atom": -2.848, "structure_is_by_analogy": true}], "energy_above_that_mixture_meV_per_atom": 15}, "structure": {"cell": {"a": 5.56, "b": 5.528, "c": 9.641, "beta": 125.19}, "sites": [["Sr", "4e", 0.249, 0.0004, 0.7496], ["Ga", "2a", 0, 0, 0], ["Mo", "2d", 0.5, 0, 0.5], ["O", "4e", 0.2235, 0.253, 0.4773], ["O", "4e", 0.2398, 0.7567, 0.4812], ["O", "4e", 0.2883, -0.0014, 0.2477]], "relaxed_in": "r²SCAN+U (U = 2.7 eV on Mo)", "before_relaxation": {"source": "a calculated one from the Alexandria database", "space_group": "P2_1/c", "cell": {"a": 5.648, "b": 5.601, "c": 9.767, "beta": 125.24}, "sites": [["Sr", "4e", 0.2472, 0.0077, 0.7489], ["Ga", "2a", 0, 0, 0], ["Mo", "2d", 0.5, 0, 0.5], ["O", "4e", 0.2067, 0.2421, 0.4714], ["O", "4e", 0.2455, 0.7455, 0.4764], ["O", "4e", 0.2982, 0.0007, 0.2475]]}}, "notes_on_the_results": {"notes": ["DFT reaches this structure both by itself and after a learned potential has taken the relaxation's first steps. No distortion of lower symmetry was looked for, except any that an order of spins or orbitals brings, so the crystal may be unstable against one.", "Through its 12 O, Sr shares faces with 6 Sr, 4 Ga and 4 Mo, and corners with 12 Sr. Through its 6 O, Ga shares faces with 8 Sr, and corners with 6 Mo. Through its 6 O, Mo shares faces with 8 Sr, and corners with 6 Ga.", "The formation energy is relative to fcc Sr (ferromagnetic in r²SCAN, unlike the real metal; the moments lower that metal by about 8 meV per Sr atom), α-Ga, Mo's fitted energy and O₂'s fitted energy.", "Occupations of the d shells' natural orbitals, out of 1 for each spin, with U = 2.7 eV on Mo: Mo, majority 0.97, 0.40, 0.38, 0.37, 0.35 and minority 0.38, 0.37, 0.31, 0.30, 0.25.", "The electrons with a U may settle in several states, and this is the lowest that a search found in this cell.", "Whether the band gap is direct is left open, since the calculated cell is nearly 2 copies of a smaller one, whose bands it folds together."]}, "run_times": {"relaxation_and_ground_state": ["The learned potential PET-MAD, first guess at the structure, which DFT may not use (20 atoms): 14 s on 4 vCPUs (AMD EPYC).", "r²SCAN+U single point, 9 runs (20 atoms): from 14 s (36 k-points, light settings) to 51 s (36 k-points, spin-polarised) on 4 vCPUs, summing to 3.7 min.", "r²SCAN+U single point, 8 runs (spin-polarised, light settings): from 9 s (20 atoms, 36 k-points) to 40 s (80 atoms, 8 k-points) on 16 vCPUs (AMD EPYC), summing to 2.4 min.", "r²SCAN+U search for the lowest filling of the orbitals, 3 runs (20 atoms, 12 k-points, spin-polarised, light settings): 14 s to 3.4 min each on 4 vCPUs (AMD EPYC), summing to 6.2 min.", "r²SCAN+U relaxation, 10 runs (spin-polarised): from 14 s (20 atoms, 24 k-points, 7 steps) to 2.5 min (40 atoms, 16 k-points, 23 steps) on 16 vCPUs (AMD EPYC), summing to 13 min.", "r²SCAN+U single point with band energies, 3 runs (20 atoms, 192 k-points, spin-polarised): from 25 s (bands at 25 k-points) to 49 s (bands at 92 k-points) on 16 vCPUs (AMD EPYC), summing to 1.7 min.", "Together these used 5.2 vCPU-hours."]}}